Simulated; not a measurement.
{"formula": "SrAg2As2", "space_group": "P4/nmm", "property": "plasma frequency and Fermi velocity", "method": {"name": "r²SCAN", "program": "The DFT code and BoltzTraP2 26.3.1", "known_error": "In our tests on 28 metals, its plasma frequencies missed the measured ones by 13% in the median and were mostly too high, most of all in the magnets Fe and FeSn, at 1.7 and 2.6 times the measured."}, "notes": ["BoltzTraP2 interpolated the bands from 243 irreducible k-points. The sums over the Fermi surface are at 300 K, without spin–orbit coupling. The plasma frequency is Drude's, unscreened. All electrons are taken to have one mean free path λ, which isn't calculated. Correlations that make electrons heavier are left out."], "caution": "The crystal's structure or ground state is in some doubt; see the notes after the results.", "values": {"plasma_frequency_eV": 3.99, "rms_fermi_velocity_1e5_m_per_s": 6.18, "resistivity_times_mean_free_path_1e-16_ohm_m2": 21.4, "lowest_plasma_frequency_eV": 1.93, "highest_plasma_frequency_eV": 4.69, "resistivity_times_mean_free_path_along_best_axis_1e-16_ohm_m2": 15.9, "resistivity_times_mean_free_path_along_worst_axis_1e-16_ohm_m2": 67.4}, "structure": {"origin_choice": 2, "cell": {"a": 4.449, "c": 11.242}, "sites": [["Sr", "2c", 0.25, 0.25, 0.2452], ["Ag", "2a", 0.75, 0.25, 0], ["Ag", "2c", 0.25, 0.25, 0.6335], ["As", "2b", 0.75, 0.25, 0.5], ["As", "2c", 0.25, 0.25, 0.8604]], "relaxed_in": "r²SCAN", "starting_structure": "a calculated one from the Open Quantum Materials Database"}, "ground_state": {"method": "r²SCAN", "program": "dft", "energy_above_hull_meV_per_atom": 70, "magnetic_order": "none"}, "notes_on_the_results": {"notes": ["The plasma frequency is 4.69 eV in the ab plane and 1.93 along c, with a root mean square of 3.99. On their own k-mesh, these sums have 0.35 states per eV and atom at the Fermi level.", "The resistivity times λ is 15.9 × 10⁻¹⁶ Ω m² in the ab plane and 67.4 along c, with a harmonic mean of 21.4.", "The remaining notes are on the crystal's structure and ground state.", "Another structure of this formula, one built by analogy with a form of BaAg₂As₂, in space group I4/mmm, lies 29 meV per atom below the crystal."]}, "run_times": {"this_property": ["r²SCAN single point with band energies (10 atoms, 196 k-points, bands at 50 k-points): 14 s on 4 vCPUs (AMD EPYC).", "r²SCAN single point with band energies, 4 runs (10 atoms, 196 k-points): from 16 s (bands at 243 k-points) to 30 s (bands at 320 k-points) on 16 vCPUs (Intel Xeon), summing to 93 s.", "BoltzTraP2, band interpolation and Boltzmann transport, 3 runs (10 atoms, 6 bands): from 4 s (243 irreducible k-points) to 6 s (105 irreducible k-points) on 4 vCPUs (AMD EPYC), summing to 15 s.", "Together these used 27 vCPU-minutes."]}}